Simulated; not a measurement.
{"formula": "MgP4", "space_group": "P2_1/c", "property": "point defect", "of": {"defect": "N on P's site", "site": ["P", "4e", 0.2536, 0.206, 0.7536]}, "method": {"name": "r²SCAN supercell at one k-point, searched from several starting structures in PBEsol, corrected for its size, and set against HSE06's band edges", "program": "VASP 6.6.1, with our DFT code for the band edges and the permittivity, and pydefect 0.10.1 for the correction"}, "notes": ["N₂ is taken as no richer than at 1000 K and 1 bar, and all else is at 0 K.", "An electron that might trap itself beside it wasn't sought. Only the nearest neighbours are listed, so longer bonds may be left out."], "caution": "Some of these results are doubtful; see the notes after them.", "values": {"host_band_gap_eV": 1.2, "stable_charges": [0], "transition_levels": [], "formation_energy_with_fermi_level_at_valence_band_top_eV": {"0": 1.28}, "formation_energy_with_fermi_level_in_mid_gap_eV": 1.28, "growth_for_these_energies": {"favours_the_defect": "most", "chemical_potentials_from_elements_at_0_K_eV": {"N": -1.03, "P": -0.05}, "in_equilibrium_with": ["N₂ gas at 1000 K and 1 bar", "solid Mg₂PN₃ from the Materials Project"]}}, "structure": {"cell": {"a": 5.176, "b": 5.104, "c": 7.56, "beta": 98.76}, "sites": [["Mg", "2a", 0, 0, 0], ["P", "4e", 0.2536, 0.206, 0.7536], ["P", "4e", 0.3975, 0.6086, 0.0994]], "relaxed_in": "r²SCAN", "starting_structure": "a measured one from the Crystallography Open Database"}, "ground_state": {"method": "r²SCAN", "program": "our DFT code", "energy_above_hull_meV_per_atom": 0, "magnetic_order": "none"}, "notes_on_the_results": {"notes": ["Charges from +2 to −2 were calculated, in a supercell of 50 atoms whose images lie 9.8 Å apart. There, at one mean-value k-point, away from Γ, VASP relaxed 17 defect structures with PBEsol, and then, with r²SCAN, the best at each charge that the defect held. A relaxation stops, often at its first step in the second functional, once it is predicted to gain under 4 meV more in the first or 8 meV in the second, and that gain is counted. One that runs out of steps may have up to 50 meV left. The size correction (after Kumagai and Oba) uses a static permittivity of 10.6 to 13.1 by axis. Of two sites it is on the one that is lowest at a charge of 0, by 0.87 eV in PBEsol. Its other charges were started only there, and on another site its levels may differ.", "Aligned by the mean electrostatic potential, HSE06's valence-band top lies 0.30 eV below r²SCAN's, and its conduction-band bottom 0.13 eV above r²SCAN's, whose gap is 0.78 eV with the supercell's settings. Unless it is said below, a deep level stays put while those edges move, so its depth changes by that edge's shift.", "The defect is neutral at every Fermi level, with no level in the gap.", "At a charge of 0, it has 2 P at 1.75 Å and 2 Mg at 2.39 to 2.53 Å, where P had 2 P at 2.18 Å and 2 Mg at 2.62 to 2.65 Å, and lies 0.3 Å off the site.", "With the Fermi level at the valence-band top, the formation energy is 4.77 eV at a charge of −2. By these runs that charge is never stable, and in a larger cell the defect may not keep it.", "The remaining notes are on the crystal's structure and ground state.", "At its size, the gap in r²SCAN is typically 20 to 40% too narrow, by our tests, and can be under half the real one."], "on_the_method": {"known_error": "This sort of defect wasn't checked systematically, but donors' levels deeper than 0.1 eV were 0.4 eV from measured ones on average, and anion vacancies' 0.6 eV; formation energies were 0.5 eV off for Schottky and Frenkel pairs, nearly all in halides, and a like calculation of neutral oxygen vacancies was 0.8 eV off."}}, "run_times": {"this_property": ["Our DFT code, r²SCAN single point (10 atoms, 48 k-points): 5 s on 4 vCPUs (Intel Xeon 6975P-C).", "Our DFT code, HSE06 single point with band energies (10 atoms, 90 k-points, bands at 1 k-point): 37 s on 16 vCPUs (Intel Xeon).", "Our DFT code, r²SCAN single point with band energies (10 atoms, 96 k-points, bands at 4 k-points): 9 s on 4 vCPUs (Intel Xeon).", "Our DFT code, r²SCAN DFPT Γ-point phonons, permittivity and Born charges with their ground state (10 atoms, 120 k-points, further k-points of its own for the field's response): 48 s on 16 vCPUs (AMD EPYC).", "pydefect, finite-size charge corrections, 14 runs: 2 to 3 s each on 4 vCPUs (AMD EPYC), summing to 34 s.", "Its runs, timed or not, include those on the perfect crystal, and any on an element, but not those behind its hull of competing phases."]}}